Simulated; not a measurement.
{"formula": "Sm2(CN2)3", "space_group": "C2/m", "property": "orbital make-up of the electronic states", "method": {"name": "r²SCAN, with Löwdin's projections of the states", "program": "our DFT code", "known_error": "In our tests on 61 crystals, our DFT code and VASP agreed within 0.05 eV on a centre and 1 point on a share nine times in ten, but another choice of orbitals often changes a share by 10 to 60% of itself, and typically moves a centre by 0.1 eV, or by 0.3 for an early metal's d and 0.7 for a metal's p."}, "notes": ["Our DFT code projects the states on free atoms' orbitals, made orthogonal by Löwdin's method, and our own script averages over energy, so counts and shares are approximate.", "A shell's centre is the mean energy of the middle 80% of its filled states, over all its element's atoms, and its marks are the means around their 10% and 90% points. Its count includes its share of the bonds, so a formally empty shell has one too.", "What a shell has below the lowest energy that is counted, as in the 2s bands of N, O and F, is left out, so its count can be short.", "Energies are from the valence-band top, and states are counted down to −12 eV. A shell may have gaps between its marks, so its centre is a mean and needn't be a level. Weight in a distant band can pull a mark far out, and the centre too.", "The shares of the highest filled and the lowest empty state are means over any states that are degenerate with them. Those within 0.3 eV can differ, since a flatter band nearby can outweigh that state.", "The rest of the states lies in shells that aren't named, such as most elements' outer s, or in no orbital, as between the atoms. Most metals' empty p shells aren't projected on, so their neighbours' counts and shares take in part of that weight.", "The d shell of Sm is wide enough to take in part of the neighbours' states, so its weight in the filled states can be too high.", "The remaining notes are on the crystal's structure and ground state.", "Sm is calculated as trivalent, with its 4f electrons held in the core, so their moment and levels are left out. Its PAW file is pslibrary's, regenerated with an added f projector that was set by agreement with VASP.", "Sm's empty 4f level may really lie below the conduction band, and narrow the gap.", "The gap in r²SCAN is usually too narrow, unless a real 4f level lies inside it."], "caution": "The crystal's structure or ground state is in some doubt; see the notes after the results.", "structure": {"cell": {"a": 14.609, "b": 3.891, "c": 5.284, "beta": 96.07}, "sites": [["Sm", "4i", 0.1345, 0, 0.5722], ["C", "2a", 0, 0, 0], ["C", "4i", 0.3281, 0, 0.9048], ["N", "4i", 0.0114, 0, 0.2327], ["N", "4i", 0.3104, 0, 0.67], ["N", "4i", 0.3426, 0, 0.1345]], "relaxed_in": "r²SCAN", "starting_structure": "a calculated one from the Materials Project"}, "values": {"filled_shells": {"Sm 5d": {"electrons_per_atom": 1.3, "centre_eV": -3.94, "lower_mark_eV": -6.4, "upper_mark_eV": -1.1}, "C 2p": {"electrons_per_atom": 1.9, "centre_eV": -4.9, "lower_mark_eV": -5.9, "upper_mark_eV": -3.9}, "N 2p": {"electrons_per_atom": 3.9, "centre_eV": -3.4, "lower_mark_eV": -6.2, "upper_mark_eV": -0.6}}, "shares_within_0.3_eV_of_the_valence_band_top_percent": {"N 2p": 95, "Sm 5d": 3, "C 2p": 1, "the rest": 2}, "shares_within_0.3_eV_of_the_conduction_band_bottom_percent": {"Sm 5d": 68, "C 2p": 19, "N 2p": 7, "the rest": 5}, "shares_of_the_highest_filled_state_percent": {"N 2p": 99, "the rest": 1}, "shares_of_the_lowest_empty_state_percent": {"Sm 5d": 69, "C 2p": 21, "N 2p": 5, "the rest": 5}}, "ground_state": {"method": "r²SCAN", "program": "our DFT code", "energy_above_hull_meV_per_atom": 0, "magnetic_order_without_4f_moments": "none"}, "notes_on_the_results": {"notes": ["The remaining notes are on the crystal's structure and ground state.", "Learned potentials relaxed some other structures of this formula and put them higher, and DFT didn't calculate them, so one may still be lower."]}, "run_times": {"this_property": ["Our DFT code, r²SCAN single point with density of states (11 atoms, 245 k-points, 2,475-point k-mesh for the density of states): 26 s on 16 vCPUs (AMD EPYC)."]}}